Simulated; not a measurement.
{"material": "amorphous SiO₂/largely crystalline HfO₂ with an oxide layer of 75% V and 25% Sr", "family": "dipole layers between amorphous silica and largely crystalline hafnia", "design": {"dopant": "V", "codopant": "Sr", "share": 25}, "added_cations_1e14_per_cm2": {"Sr": 1.81, "V": 5.44}, "method": "Learned potentials made this structure. NEP89 quenched the two films, and PET-MAD relaxed them, and then, with every mass set to 25 u, melted the middle of the stack at 5000 K, held it at 3200 K for 4.5 ps, cooled it to 1400 K in 9 ps and then to 100 K, and relaxed it. r²SCAN at 500 eV (PAW, Γ point, dipole correction) then relaxed it for up to 12 steps, towards 0.12 eV/Å. Atoms tagged 0 stayed where the potentials put them, and those tagged 2 moved as one body. The undoped stacks' and crystalline oxides' values were calculated beforehand in the DFT code, with the same PAW files. A threshold shift is the vacuum step of a blank, which is the same stack with a layer of HfO₂, less this stack's.", "check_against_measurements": "This method missed its check: for six elements, differences between mean shifts were 0.32 V off, where 0.25 was allowed and predicting no change gives 0.44. That supports a large change's direction, and not its size. The other quantities are unchecked. Measured with Sr alone, in other stacks: the most negative of five caps of unknown dose (Kirsch et al., Applied Physics Letters, 2008), whose shifts were 0.25 to 0.6 V in size (Sivasubramani et al., VLSI Symposium 2007). No measured shift was compared for V.", "limits": "There is no silicon channel, gate metal or fixed charge, and the layer was put at the interface by hand. The potentials have no explicit long-range electrostatics. PET-MAD's energies favour large dipoles more than r²SCAN's do, so it probably exaggerates differences between layers. The slab's free faces can set its gap. The melt's height is fixed by an assumed volume for each oxide, which the added thickness mostly repeats.", "note": "This is one small glass. Its step scatters from glass to glass by 0.6 to 1.2 V, depending on the layer, so only the mean of many is a prediction. A state's shares are as the DFT code divides it among the atoms, and another division would give other shares.", "zero_of_the_shifts": "The blank only adds HfO₂ to HfO₂, which should shift nothing, yet its vacuum step lies 0.26 ± 0.05 V from that of the stack with no layer, for an unknown cause. So the zero of these shifts is unsure by about that much, and those from the blank were mostly more negative than the measured ones.", "threshold_shift_of_all_cells_V": {"mean": -0.378, "standard_error": 0.071, "cells": 126, "mean_from_the_stack_with_no_layer": -0.111}, "r2SCAN": {"vacuum_step_hafnia_less_silica_eV": -1.833, "slab_gap_eV": 1.47, "highest_filled_state_shares": {"O": 0.94, "Si": 0.04, "Hf": 0.0, "V": 0.0, "Sr": 0.02}, "lowest_empty_state_shares": {"O": 0.24, "Si": 0.0, "Hf": 0.02, "V": 0.74, "Sr": 0.0}, "threshold_shift_V": -0.028, "largest_force_left_eV_per_angstrom": 0.097, "dopants": {"Sr": {"effective_coordination_number": 4.22, "oxygen_bond_angstrom": 2.499, "share_of_its_oxygens_on_Si": 0.33, "share_of_its_oxygens_on_Hf": 0.44}, "V": {"effective_coordination_number": 3.87, "oxygen_bond_angstrom": 1.738, "share_of_its_oxygens_on_Si": 0.08, "share_of_its_oxygens_on_Hf": 0.67}}, "Si_O_Si_bridges": 45, "oxygens_on_one_Si": 6, "O_O_bonds": 0}, "structure_from_the_learned_potentials": {"cell_angstrom": [10.5, 10.5, 30.0], "elements": "O O O O Si O Si O O O O O Si O O Si Si Si O Si Si O O O Si O Si O O Si O O O Si O O O O O Si Si O O Si O O O O O Si Si O O O O O O Si Si O Si O O O Si Si O O Si O O Si O Hf Hf O O O O O O O O O O O O Hf O O Hf Hf O O O Hf Hf O O Hf O Hf Hf O Hf Hf Hf Hf O O Hf O Hf O O O O O O O O O O Hf O O O O Hf Hf Hf Hf O O O O Hf O Hf O O Hf O O O O O O V Sr O V O O V O Sr O O O V O O O O V V O O", "tags": "0100111100100001010001101111000100100000111011001000101111110001101011012121122222111221122212221112111211211122221211112111212221121222222121111111111111111111111111111", "positions_angstrom": [[7.958, 3.794, 7.822], [5.968, 8.52, 10.284], [5.118, 6.359, 5.522], [9.864, 5.05, 6.271], [2.898, 9.702, 9.732], [0.784, 2.791, 9.956], [3.166, 4.513, 11.222], [6.418, 10.231, 12.194], [9.252, 0.925, 7.973], [0.346, 1.408, 5.84], [4.767, 4.52, 11.643], [6.62, 9.999, 7.836], [1.799, 3.466, 8.784], [5.679, 4.941, 7.61], [5.818, 0.955, 5.662], [9.335, 8.107, 13.935], [1.825, 1.175, 6.518], [5.912, 8.716, 11.91], [1.164, 7.209, 6.728], [4.845, 2.131, 6.213], [5.746, 4.946, 5.978], [6.461, 3.725, 9.856], [6.463, 2.376, 11.968], [1.703, 10.051, 6.523], [0.906, 1.318, 10.638], [4.874, 8.352, 13.109], [7.999, 6.408, 11.966], [7.363, 4.925, 12.024], [5.318, 7.782, 7.851], [0.31, 5.913, 7.302], [3.46, 8.271, 6.177], [2.346, 3.815, 12.368], [8.858, 8.914, 9.002], [5.643, 9.071, 8.785], [2.854, 8.698, 11.003], [2.117, 8.838, 8.602], [7.311, 4.863, 5.513], [4.976, 3.59, 5.461], [1.847, 2.175, 7.806], [2.095, 8.552, 7.003], [9.577, 7.529, 9.606], [9.933, 9.436, 13.19], [7.708, 0.682, 10.145], [9.296, 1.217, 6.344], [9.197, 6.749, 13.016], [3.096, 3.871, 9.673], [4.357, 10.012, 9.102], [9.771, 6.56, 8.328], [8.478, 6.728, 10.473], [6.4, 3.652, 8.294], [5.002, 7.804, 6.251], [8.697, 2.614, 5.767], [0.442, 7.627, 10.538], [8.28, 0.032, 5.794], [10.266, 0.253, 10.197], [8.613, 1.12, 12.613], [2.634, 6.065, 10.967], [8.954, 0.046, 9.29], [7.293, 1.0, 11.701], [2.319, 9.424, 14.88], [6.719, 10.214, 6.198], [3.318, 1.574, 5.94], [5.481, 2.404, 7.723], [0.746, 1.239, 12.272], [10.03, 0.597, 13.209], [8.514, 4.124, 6.325], [2.3, 0.628, 10.167], [6.064, 8.851, 5.574], [6.234, 3.898, 11.425], [6.982, 7.585, 12.412], [1.253, 4.799, 8.035], [1.882, 7.431, 11.323], [6.25, 2.473, 22.715], [3.626, 9.336, 20.426], [7.714, 2.47, 24.108], [3.851, 0.59, 13.276], [3.008, 6.872, 15.398], [0.997, 5.973, 22.718], [0.997, 9.478, 22.715], [1.0, 2.476, 22.725], [8.972, 9.486, 22.517], [3.761, 7.727, 24.474], [10.195, 7.711, 20.832], [1.087, 0.803, 17.316], [2.396, 7.64, 20.736], [6.567, 4.218, 24.537], [3.724, 9.487, 22.518], [6.078, 7.941, 14.784], [7.095, 2.966, 19.154], [3.759, 4.225, 24.485], [5.137, 7.721, 23.008], [7.719, 5.97, 24.107], [6.356, 1.349, 17.159], [1.322, 7.726, 24.527], [8.975, 2.474, 22.526], [5.131, 0.723, 23.007], [3.516, 5.962, 20.355], [2.063, 9.694, 19.265], [8.539, 6.187, 16.469], [10.381, 0.726, 23.01], [4.893, 9.403, 18.852], [4.027, 5.982, 17.073], [8.722, 9.549, 20.342], [6.572, 7.721, 24.533], [1.046, 7.913, 19.174], [4.815, 2.685, 16.857], [7.719, 9.475, 24.104], [3.382, 2.612, 20.424], [7.502, 0.764, 20.449], [10.022, 0.734, 20.94], [2.469, 5.973, 24.104], [6.246, 9.472, 22.718], [2.468, 2.474, 24.112], [9.007, 4.225, 24.481], [9.94, 4.185, 20.806], [1.315, 0.723, 24.536], [10.14, 9.539, 18.907], [4.983, 7.699, 20.751], [2.744, 6.608, 18.48], [9.728, 1.841, 18.689], [9.006, 0.722, 24.482], [0.89, 7.74, 17.109], [4.979, 4.17, 20.826], [8.981, 6.015, 20.392], [6.564, 0.723, 24.533], [4.648, 0.701, 20.797], [3.757, 0.726, 24.481], [1.318, 4.227, 24.539], [10.384, 7.726, 23.005], [6.051, 0.616, 19.016], [6.246, 7.749, 18.996], [10.383, 4.223, 23.013], [3.65, 1.508, 15.697], [8.974, 5.976, 22.521], [9.011, 7.727, 24.474], [3.726, 5.971, 22.521], [2.468, 9.478, 24.102], [3.724, 2.478, 22.526], [5.131, 4.22, 23.012], [5.604, 7.349, 16.793], [6.248, 5.969, 22.722], [8.876, 2.418, 20.419], [7.68, 7.74, 20.48], [5.045, 5.761, 18.945], [10.182, 6.236, 18.692], [5.246, 9.752, 15.299], [7.36, 9.468, 18.678], [7.483, 4.513, 21.041], [0.685, 0.678, 18.849], [1.797, 2.839, 14.358], [4.439, 2.249, 18.718], [10.306, 6.381, 16.883], [7.982, 8.5, 14.744], [8.085, 3.711, 15.321], [1.804, 7.817, 14.686], [6.483, 5.899, 14.613], [8.781, 1.522, 16.436], [10.315, 1.225, 14.641], [3.478, 4.177, 16.52], [0.011, 7.575, 14.959], [6.482, 4.466, 19.706], [1.748, 7.494, 12.984], [2.446, 4.331, 20.359], [6.006, 4.41, 16.852], [1.813, 1.636, 19.815], [3.819, 0.022, 14.759], [7.319, 5.05, 15.846], [0.583, 5.111, 16.283], [7.453, 5.806, 18.952]]}, "structure_after_r2SCAN": {"cell_angstrom": [10.5, 10.5, 30.0], "elements": "O O O O Si O Si O O O O O Si O O Si Si Si O Si Si O O O Si O Si O O Si O O O Si O O O O O Si Si O O Si O O O O O Si Si O O O O O O Si Si O Si O O O Si Si O O Si O O Si O Hf Hf O O O O O O O O O O O O Hf O O Hf Hf O O O Hf Hf O O Hf O Hf Hf O Hf Hf Hf Hf O O Hf O Hf O O O O O O O O O O Hf O O O O Hf Hf Hf Hf O O O O Hf O Hf O O Hf O O O O O O V Sr O V O O V O Sr O O O V O O O O V V O O", "tags": "0100111100100001010001101111000100100000111011001000101111110001101011012121122222111221122212221112111211211122221211112111212221121222222121111111111111111111111111111", "positions_angstrom": [[7.958, 3.794, 7.822], [6.017, 8.519, 10.246], [5.118, 6.359, 5.522], [9.864, 5.05, 6.271], [2.889, 9.705, 9.73], [0.764, 2.802, 9.932], [3.149, 4.537, 11.229], [6.564, 10.19, 12.183], [9.252, 0.925, 7.973], [0.346, 1.408, 5.84], [4.758, 4.524, 11.641], [6.62, 9.999, 7.836], [1.799, 3.466, 8.784], [5.679, 4.941, 7.61], [5.818, 0.955, 5.662], [9.313, 8.156, 13.778], [1.825, 1.175, 6.518], [5.93, 8.741, 11.838], [1.164, 7.209, 6.728], [4.845, 2.131, 6.213], [5.746, 4.946, 5.978], [6.448, 3.697, 9.854], [6.45, 2.357, 11.971], [1.703, 10.051, 6.523], [0.926, 1.324, 10.588], [4.813, 8.422, 12.961], [7.958, 6.388, 11.907], [7.357, 4.898, 11.992], [5.318, 7.782, 7.851], [0.31, 5.913, 7.302], [3.46, 8.271, 6.177], [2.334, 3.831, 12.369], [8.858, 8.914, 9.002], [5.643, 9.071, 8.785], [2.777, 8.732, 11.018], [2.117, 8.838, 8.602], [7.311, 4.863, 5.513], [4.976, 3.59, 5.461], [1.847, 2.175, 7.806], [2.095, 8.552, 7.003], [9.563, 7.524, 9.603], [9.917, 9.453, 12.998], [7.735, 0.708, 10.129], [9.296, 1.217, 6.344], [9.162, 6.76, 12.929], [3.082, 3.886, 9.685], [4.357, 10.012, 9.102], [9.771, 6.56, 8.328], [8.411, 6.74, 10.42], [6.4, 3.652, 8.294], [5.002, 7.804, 6.251], [8.697, 2.614, 5.767], [0.399, 7.607, 10.57], [8.28, 0.032, 5.794], [10.292, 0.242, 10.17], [8.662, 1.206, 12.58], [2.62, 6.094, 10.995], [8.968, 0.042, 9.282], [7.338, 1.021, 11.683], [2.383, 9.534, 14.677], [6.719, 10.214, 6.198], [3.318, 1.574, 5.94], [5.481, 2.404, 7.723], [0.795, 1.249, 12.213], [10.078, 0.602, 13.109], [8.514, 4.124, 6.325], [2.32, 0.658, 10.104], [6.064, 8.851, 5.574], [6.209, 3.877, 11.416], [6.906, 7.536, 12.385], [1.253, 4.799, 8.035], [1.84, 7.445, 11.377], [6.372, 2.603, 22.301], [3.75, 9.48, 20.024], [7.837, 2.601, 23.693], [4.014, 0.52, 12.854], [3.362, 7.077, 15.171], [1.119, 6.104, 22.304], [1.12, 9.608, 22.3], [1.122, 2.607, 22.31], [9.095, 9.617, 22.103], [3.883, 7.857, 24.06], [10.344, 7.838, 20.39], [1.409, 1.097, 16.971], [2.518, 7.782, 20.304], [6.689, 4.349, 24.123], [3.846, 9.618, 22.104], [6.069, 8.0, 14.582], [7.242, 3.039, 18.794], [3.882, 4.355, 24.07], [5.259, 7.852, 22.594], [7.842, 6.1, 23.692], [6.368, 1.439, 16.794], [1.444, 7.856, 24.112], [9.098, 2.604, 22.111], [5.253, 0.854, 22.593], [3.647, 6.078, 19.987], [2.231, 9.797, 18.779], [8.656, 6.17, 16.08], [10.503, 0.857, 22.595], [5.038, 9.556, 18.479], [4.203, 5.987, 16.754], [8.896, 9.664, 19.898], [6.695, 7.852, 24.119], [1.234, 8.027, 18.714], [4.832, 2.729, 16.464], [7.842, 9.605, 23.689], [3.495, 2.752, 20.048], [7.655, 0.875, 20.087], [10.167, 0.83, 20.519], [2.592, 6.104, 23.689], [6.369, 9.603, 22.304], [2.59, 2.605, 23.698], [9.129, 4.356, 24.067], [10.055, 4.318, 20.361], [1.438, 0.854, 24.122], [10.312, 9.66, 18.422], [5.095, 7.866, 20.373], [2.895, 6.637, 18.113], [9.855, 1.899, 18.263], [9.129, 0.853, 24.068], [1.286, 7.765, 16.59], [5.109, 4.27, 20.421], [9.129, 6.142, 19.95], [6.686, 0.854, 24.118], [4.784, 0.836, 20.411], [3.88, 0.857, 24.066], [1.441, 4.358, 24.124], [10.507, 7.856, 22.591], [6.165, 0.781, 18.686], [6.357, 7.917, 18.603], [10.506, 4.353, 22.598], [3.729, 1.604, 15.213], [9.096, 6.106, 22.107], [9.134, 7.858, 24.06], [3.849, 6.101, 22.107], [2.591, 9.608, 23.688], [3.847, 2.609, 22.112], [5.254, 4.35, 22.598], [5.781, 7.444, 16.579], [6.37, 6.1, 22.308], [9.022, 2.513, 19.995], [7.835, 7.846, 20.025], [5.225, 5.919, 18.652], [10.298, 6.479, 18.189], [5.331, 9.858, 15.05], [7.509, 9.645, 18.276], [7.588, 4.671, 20.647], [0.881, 0.809, 18.442], [1.686, 3.01, 14.411], [4.492, 2.333, 18.333], [10.386, 6.465, 16.378], [7.969, 8.579, 14.588], [7.976, 3.676, 15.076], [1.922, 7.923, 14.751], [6.419, 5.892, 14.453], [8.697, 1.299, 16.16], [10.376, 1.155, 14.565], [3.497, 4.241, 16.17], [-0.056, 7.689, 14.853], [6.628, 4.582, 19.297], [1.693, 7.491, 13.035], [2.561, 4.455, 19.971], [5.997, 4.481, 16.673], [1.943, 1.694, 19.527], [3.925, 0.07, 14.365], [7.325, 5.059, 15.623], [0.626, 5.144, 15.851], [7.637, 5.842, 18.496]]}, "run_times": ["melt and quench of 2 cells with the learned potential PET-MAD, 64 runs (169 atoms): 2,301 to 7,429 s each on 4 vCPUs (AMD EPYC, Intel Xeon).", "r²SCAN relaxation, 128 runs (169 atoms): 111 to 795 s each on 16 vCPUs (AMD EPYC, Intel Xeon).", "HSE06 single point, 4 runs (169 atoms): 723 to 1,147 s each on 16 vCPUs (AMD EPYC, Intel Xeon)."]}